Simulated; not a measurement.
{"formula": "SrMgAu", "space_group": "P-62m", "property": "optical response and colour of a metal", "method": {"name": "r²SCAN", "program": "dft", "known_error": "In our tests on 21 metals, its reflectance near 633 nm missed the measured one by 4 percentage points in the median, but by 19 to 28 in copper, TiN and AuAl₂, and in an earlier test by 38 in VN."}, "notes": ["The spectrum is that of independent particles, without local fields or spin–orbit coupling. The free electrons' damping isn't calculated, but taken as 0.1 eV. The transitions between bands are smeared by 0.1 eV, and their lifetimes, which would smooth peaks and dips, are left out.", "A reflectance is a flat surface's at normal incidence, and the colour is that of its mirror reflection in daylight. They and ε are means over polarisations. The film is free-standing and has that mean ε, and the sunlight is AM1.5G. The sphere is far smaller than the wavelength, and a value for a range is a mean over photon energy. The dip is the lowest clear local minimum from 390 to 750 nm, and its place is only rough.", "r²SCAN puts the filled d bands of Au too high, so any transitions from them begin too low, in a true metal by some tenths of an eV.", "The lowest plasmon is taken as the first energy at which ε₁ rises through zero with an ε₂ under 2, or under 5 if that zero is sharp. The strongest peak of energy loss can lie far higher."], "caution": "The crystal's structure or ground state is in some doubt; see the notes after the results.", "structure": {"cell": {"a": 7.876, "c": 4.431}, "sites": [["Sr", "3f", 0.4129, 0, 0], ["Mg", "3g", 0.7662, 0, 0.5], ["Au", "1a", 0, 0, 0], ["Au", "2d", "1/3", "2/3", 0.5]], "relaxed_in": "r²SCAN", "starting_structure": "a calculated one from the Alexandria database"}, "values": {"unscreened_plasma_energy_of_free_electrons_eV": 3.81, "least_unscreened_plasma_energy_over_polarisations_eV": 3.46, "polarisation_of_plasmon_and_onset": "along c", "lowest_plasmon_eV": 4.01, "interband_onset_eV": null, "width_of_clear_window_above_plasmon_eV": 0.0, "reflectance_percent": {"450 nm": 63, "550 nm": 66, "633 nm": 67, "650 nm": 66}, "permittivity_at_633_nm": {"ε1": -11, "ε2": 14}, "dip_in_reflectance": {"wavelength_nm": 690, "reflectance_percent": 64}, "interband_ε2": {"0.5 eV": 89, "0.75 eV": 42, "1 eV": 26, "1.25 eV": 21, "1.5 eV": 18, "2 eV": 12, "3 eV": 4.2, "5 eV": 5.1}, "plasmonic_quality_−ε1/ε2_at_633_nm": 0.8, "colour_CIELAB": {"L*": 85, "a*": 0, "b*": 3, "C*": 3}, "sunlight_absorbed_by_an_opaque_piece_percent": 31, "daylight_through_a_10_nm_film_percent": 38, "width_of_hyperbolic_range_eV": 0.0, "absorption_of_a_small_sphere_in_water_um2_per_um3": {"400 to 700 nm": 32, "700 to 1350 nm": 5.7}, "mean_interband_ε2_from_800_to_2500_nm": 34}, "ground_state": {"method": "r²SCAN", "program": "dft", "energy_above_hull_meV_per_atom": 17, "magnetic_order": "none"}, "notes_on_the_results": {"notes": ["The free electrons' plasma energy is 3.81 eV (3.5 across c and 4.4 along c). The plasmon is given for light polarised along c, where the crystal conducts best. With the transitions between bands, the lowest plasmon lies at 4.01 eV, where that polarisation's ε₁ rises through zero and ε₂, with the free electrons' part, is 2.1. With such a loss a zero counts only if its width is under a fifth of its energy, and this one's width is 0.66 eV. By axis, the lowest plasmons are: 6.77 eV (a zero at 4.42 eV is too damped) across c and 4.01 eV along c.", "Up to 8 eV, the mean ε₂ of the transitions between bands has local peaks of 5.1 at 5.0 eV and 2.5 at 7.3 eV. For light polarised along c, the ε₂ of the transitions between bands is already over 1 at 0.3 eV, the lowest energy that is looked at, so no onset is given. It is over 1 at the plasmon, so no clear window, in which it would stay under 1, opens there.", "At 633 nm, depending on the polarisation, it reflects 69% across c and 64% along c, a contrast of 5 points.", "Between 0.5 and 5 eV, a small sphere of it in water absorbs with its most prominent peak at 3.44 eV, where its cross-section for each volume is 116 μm² per μm³ and ε is −3.4 + 2.8i for the polarisation that absorbs most. The sphere's plasmon needs ε₁ near −3.5 and a small ε₂.", "From 4.02 eV to 4.41 eV, ε₁ is negative for one polarisation and positive for another, and that is the widest of several such stretches. But to count as hyperbolic it has to be larger in size than ε₂ in both, and no such range is 0.05 eV wide. Within that stretch it comes nearest at 4.11 eV, where ε is −0.83 + 2.0i across c and 0.86 + 1.8i along c.", "The remaining notes are on the crystal's structure and ground state.", "The crystal lies 17 meV per atom above another structure of this formula, one from OQMD in space group Pnma."]}, "run_times": {"this_property": ["r²SCAN single point with independent-particle optics (9 atoms, 360 k-points, 141 bands, k·p interpolation between the k-points): 2.6 min on 4 vCPUs (Intel Xeon)."]}}